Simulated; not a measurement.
{"formula": "Zr3AlC2", "space_group": "P6_3/mmc", "property": "lattice thermal conductivity", "of": {"temperature_K": 300}, "method": {"name": "the phonons' Boltzmann equation with three-phonon, four-phonon and isotope scattering but none by electrons, and wave-like tunnelling between branches, on forces from r²SCAN", "program": "The DFT code, phono3py 4.13 and FourPhonon 1.3, with our own scripts for the force constants", "known_error": "In our test on six metals, against the lattice's part in published calculations that have the electrons' scattering, three came within 15% and three were about 2 to 4 times too high, and four carbides and nitrides that we checked for their high values were 4 to 9 times too high."}, "notes": ["The crystal is taken as perfectly ordered, and any mixing of its elements on one kind of site, as in a solid solution, would usually lower the conductivity, and greatly if their masses differ widely.", "The conductivity is a mean over directions, for the perfect lattice as it is at 0 K, whether or not that survives to this temperature.", "The force constants were fitted to the forces in 62 randomly displaced supercells, without the long-range forces of Born charges, which need a gap.", "In r²SCAN the crystal has no gap, or one of under 0.1 eV. Heat that electrons carry, which is most of a good metal's, is left out, and so is their scattering of phonons. In our test, InAs, InSb and black phosphorus, whose calculated gaps are under 0.1 eV, came within 13% of their measured conductivities. Cu, TiC and θ-TaN came within 15% of the lattice's part in published calculations that have that scattering, but W was 4 times as high. Al was about 2 to 3.5 times as high as published even without it. TiN, HfN, TaC and NbC, which were checked for their high values, were 4 to 9 times as high as published lattice parts.", "The strongest bonds set the cubic forces' share, which says little of a loosely held atom.", "The carriers' medians are weighted by the heat that each mode carries, and that of the free path needn't be the product of the other two. These medians follow whichever modes still carry the heat, so more scattering can raise them.", "Branches are counted from the lowest at each wavevector.", "The phonons' mesh has 675 wavevectors, and a listed mode's share of the heat is that of all its equivalent wavevectors together. The modes nearest Γ also stand for the longer waves that the mesh misses, so their shares, and those of the lowest frequencies, depend on the mesh.", "Tunnelling between branches is in the conductivity, and is left out of the shares of the heat and of the medians. Tunnelling isn't calculated again for any figure in grains, with one isotope or without four-phonon scattering.", "The grains' walls are taken to scatter every phonon.", "The heat capacity and the diffusivity too are the vibrations' alone.", "The supercells' electrons are smeared by 0.2 eV, which weakens any anomaly that comes from the Fermi surface.", "Wavevectors q are in the reciprocal axes of the conventional cell."], "structure": {"cell": {"a": 3.335, "c": 19.938}, "sites": [["Zr", "2a", 0, 0, 0], ["Zr", "4f", "1/3", "2/3", 0.1304], ["Al", "2b", 0, 0, 0.25], ["C", "4f", "1/3", "2/3", 0.5709]], "relaxed_in": "r²SCAN", "starting_structure": "a calculated one from the Open Quantum Materials Database"}, "values": {"conductivity_W_per_m_K": 8.8, "conductivity_by_axis_W_per_m_K": {"a": 10, "b": 10, "c": 5.5}, "isotopically_pure_conductivity_W_per_m_K": 9.3, "conductivity_in_100_nm_grains_W_per_m_K": 5.2, "lattice_thermal_diffusivity_mm2_per_s": 4.2, "isochoric_heat_capacity_MJ_per_m3_K": 2.09, "heat_carriers": {"median_free_path_nm": 54, "median_speed_km_per_s": 3.9, "median_lifetime_ps": 13, "percent_of_heat_capacity_that_carries_half_the_heat": 0.78}, "frequency_below_which_heat_is_carried_cm-1": {"50%": 72, "90%": 204}, "percent_of_heat_by_frequency_cm-1": {"0 to 25": 5, "25 to 50": 22, "50 to 75": 24, "75 to 100": 11, "100 to 125": 7, "125 to 150": 6, "150 to 175": 6, "175 to 200": 7, "200 to 225": 5, "225 to 250": 3, "over 250": 4}, "percent_of_heat_by_branch": {"1": 17, "2": 17, "3": 16, "4": 7, "5": 10, "6": 9, "7 to 36": 24}, "modes_that_carry_the_most_heat": [{"branch": 3, "at": "q = (1/15, 0, 0)", "equivalent_wavevectors": 6, "frequency_cm-1": 57, "speed_km_per_s": 7.1, "lifetime_ps": 30, "percent_of_heat": 6.7}, {"branch": 1, "at": "q = (1/15, 0, 1/3)", "equivalent_wavevectors": 12, "frequency_cm-1": 41, "speed_km_per_s": 4.0, "lifetime_ps": 46, "percent_of_heat": 5.2}, {"branch": 2, "at": "q = (1/15, 0, 0)", "equivalent_wavevectors": 6, "frequency_cm-1": 35, "speed_km_per_s": 4.5, "lifetime_ps": 56, "percent_of_heat": 5.0}, {"branch": 5, "at": "q = (1/15, 0, 1/3)", "equivalent_wavevectors": 12, "frequency_cm-1": 66, "speed_km_per_s": 6.6, "lifetime_ps": 16, "percent_of_heat": 5.0}, {"branch": 1, "at": "q = (1/15, 0, 0)", "equivalent_wavevectors": 6, "frequency_cm-1": 34, "speed_km_per_s": 4.4, "lifetime_ps": 54, "percent_of_heat": 4.6}, {"branch": 2, "at": "q = (1/15, 0, 1/3)", "equivalent_wavevectors": 12, "frequency_cm-1": 43, "speed_km_per_s": 4.3, "lifetime_ps": 26, "percent_of_heat": 3.5}, {"branch": 2, "at": "q = (0, 0, 1/3)", "equivalent_wavevectors": 2, "frequency_cm-1": 24, "speed_km_per_s": 4.1, "lifetime_ps": 140, "percent_of_heat": 2.7}, {"branch": 1, "at": "q = (0, 0, 1/3)", "equivalent_wavevectors": 2, "frequency_cm-1": 24, "speed_km_per_s": 4.1, "lifetime_ps": 140, "percent_of_heat": 2.7}], "heat_capacity_weighted_anharmonic_linewidth_percent_of_frequency": 3.7, "that_linewidth_without_four_phonon_scattering_percent": 2.4, "cubic_forces_at_classical_thermal_displacements_percent_of_harmonic": 12, "four_phonon_percent_of_heat_carrying_phonons_scattering": 5, "tunnelling_percent_of_conductivity": 2}, "ground_state": {"method": "r²SCAN", "program": "dft", "energy_above_hull_meV_per_atom": 18, "magnetic_order": "none"}, "notes_on_the_results": {"notes": ["The conductivity would be 8% higher without four-phonon scattering, and unchanged in the relaxation-time approximation.", "Our own correction for the longest sound waves, which phono3py's mesh samples poorly, gives 15% of the conductivity.", "A separate calculation of its harmonic spectrum, by frozen waves, found no imaginary mode at its own wavevectors."]}, "run_times": {"this_property": ["Drawing of randomly displaced supercells: 1 s on 4 vCPUs (AMD EPYC).", "r²SCAN single point, 66 runs: from 15 s (36 atoms, 50 k-points) to 54 s (60 atoms, 48 k-points) on 16 vCPUs (AMD EPYC), summing to 33 min.", "phono3py and FourPhonon, phonon Boltzmann transport with three-phonon scattering and randomly sampled four-phonon processes, after a fit of force constants to given forces (12 atoms, 675 three-phonon q-points): 5.0 min on 16 vCPUs (AMD EPYC).", "Together these used 10 vCPU-hours."]}}